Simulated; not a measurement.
{"formula": "Ca2Ni12P7", "space_group": "P-6", "property": "relaxed structure and formation energy", "method": {"name": "r²SCAN", "program": "dft", "known_error": "On compounds other than oxides and halides in our tests, it missed measured formation enthalpies by 0.06 eV per atom and volumes by 1.6% on average. Its competing phases and elements may have used any of our builds. Put on one zero, their energies agreed within 0.13 meV per atom in nine of ten, but about one magnetic run in fifty ended in another state."}, "notes": ["A learned potential took the relaxation's first steps, and DFT finished it. No distortion of lower symmetry was looked for, except any that an order of spins or orbitals brings, so the crystal may be unstable against one.", "The hull is built from a list of measured and predicted phases of these elements, in the same method. Most of those were relaxed by a learned potential and then loosely by DFT, which in a few left the potential's cell as it was.", "In our tests the cohesive energies of 22 transition metals missed by 0.4 eV per atom on average, and a compound carries its elements' errors in proportion.", "The states at the Fermi level are averaged over about 0.1 eV.", "A label such as Ca1 counts that element's sites, in the structure's order.", "The formation energy is relative to fcc Ca, ferromagnetic fcc Ni and black P (measured enthalpies usually start from red P or else from white P, which lies higher).", "Our list of phases has no other structure of this formula, so none was compared."], "values": {"formation_energy_eV_per_atom": -0.717, "energy_above_hull_meV_per_atom": 17, "cohesive_energy_eV_per_atom": 4.7, "band_gap_eV": 0.0, "states_at_fermi_level_per_eV_per_atom": 0.7, "unenhanced_sommerfeld_coefficient_mJ_per_K2_per_mol_of_atoms": 1.64, "density_g_per_cm3": 6.48, "volume_Å3_per_atom": 12.21, "magnetic_order": "none", "dimensions_of_bonding": 3, "is_polar": false, "nearest_neighbours_Å": {"Ni–P": 2.14, "Ca–P": 2.85}, "neighbours": {"Ca1": "6 P at 2.88 Å [CaP₆ trigonal prism; 3 more P at 3.72 Å]", "Ca2": "6 P at 2.85 Å [CaP₆ trigonal prism; 3 more P at 3.70 Å]", "Ni1 and Ni3": "4 P at 2.25 to 2.35 Å and 5 Ni at 2.48 to 2.82 Å [NiP₄ tetrahedron, angles 106 to 114°]", "Ni2": "4 P (1 at 2.14, 1 at 2.21 and 2 at 2.30 Å) and 7 Ni at 2.48 to 2.67 Å [NiP₄ tetrahedron, angles 98 to 114°]", "Ni4": "5 P (1 at 2.27, 2 at 2.47 and 2 at 2.56 Å) and 9 Ni at 2.62 to 2.89 Å", "P1": "9 Ni (3 at 2.14 and 6 at 2.47 Å) [PNi₉ tricapped trigonal prism]", "P2": "7 Ni (5 at 2.21 to 2.27 and 2 at 2.56 Å) and 2 Ca at 2.85 Å", "P3": "7 Ni at 2.27 to 2.35 Å and 2 Ca at 2.88 Å"}, "shortest_distances_of_other_pairs_Å": {"Ca–Ni": 2.94, "Ca–Ca": 3.65}, "lowest_mixture_of_other_formulas": [{"formula": "CaNi5P3", "space_group": "Cmcm", "share_of_atoms": 0.857, "formation_energy_eV_per_atom": -0.77, "structure_is_by_analogy": true}, {"formula": "Ni2P", "space_group": "Fm-3m", "share_of_atoms": 0.143, "formation_energy_eV_per_atom": -0.524, "structure_is_from": "Alexandria"}], "energy_above_that_mixture_meV_per_atom": 17}, "structure": {"cell": {"a": 9.007, "c": 3.651}, "sites": [["Ca", "1a", 0, 0, 0], ["Ca", "1d", "1/3", "2/3", 0.5], ["Ni", "3j", 0.0989, 0.393, 0], ["Ni", "3j", 0.3929, 0.2118, 0], ["Ni", "3k", 0.0466, 0.7627, 0.5], ["Ni", "3k", 0.5472, 0.1201, 0.5], ["P", "1e", "2/3", "1/3", 0], ["P", "3j", 0.0744, 0.6294, 0], ["P", "3k", 0.2643, 0.038, 0.5]], "relaxed_in": "r²SCAN", "before_relaxation": {"source": "a calculated one from the Materials Cloud three-dimensional crystals database, as copied in the data set Massive Atomic Diversity", "space_group": "P-6", "cell": {"a": 8.968, "c": 3.627}, "sites": [["Ca", "1a", 0, 0, 0], ["Ca", "1d", "1/3", "2/3", 0.5], ["Ni", "3j", 0.1002, 0.3923, 0], ["Ni", "3j", 0.392, 0.2107, 0], ["Ni", "3k", 0.0461, 0.7622, 0.5], ["Ni", "3k", 0.5473, 0.12, 0.5], ["P", "1e", "2/3", "1/3", 0], ["P", "3j", 0.0734, 0.6267, 0], ["P", "3k", 0.2629, 0.0375, 0.5]]}}, "notes_on_the_results": {"notes": ["Through its 6 P, each Ca shares faces with 2 Ca, edges with 12 Ni, and corners with 18 Ni. Through their 4 P, Ni1 and Ni3 each share edges with 3 Ca and 5 Ni, and corners with 2 Ca and 14 Ni (Ni–P–Ni 106 to 147°). Through its 4 P, Ni2 shares edges with 1 Ca and 7 Ni, and corners with 4 Ca and 12 Ni (Ni–P–Ni 105 to 147°). Through its 5 P, Ni4 shares edges with 1 Ca and 11 Ni, and corners with 4 Ca and 12 Ni (Ni–P–Ni 109 to 141°).", "The Ni₂P in the mixture lies 33 meV per atom below a measured form, which is in space group P-62m (COD 1537576).", "The relaxed crystal is itself among the listed phases, one built by analogy with a form of Ca₂Co₁₂P₇.", "No lower state came from starting with parallel or opposed spins."]}, "run_times": {"relaxation_and_ground_state": ["The learned potential PET-OMat, first guess at the structure, which DFT may not use (21 atoms): 10 s on 4 vCPUs (AMD EPYC).", "r²SCAN single point, 2 runs (21 atoms): 25 s (160 k-points, light settings) and 31 s (63 k-points, spin-polarised) on 4 vCPUs (AMD EPYC).", "r²SCAN single point, 11 runs: from 15 s (21 atoms, 160 k-points, spin-polarised, light settings) to 46 s (42 atoms, 80 k-points, spin-polarised, light settings) on 16 vCPUs (AMD EPYC), summing to 5.0 min.", "r²SCAN relaxation (21 atoms, 160 k-points, 5 steps): 20 s on 16 vCPUs (AMD EPYC).", "r²SCAN single point with band energies (21 atoms, 275 k-points, bands at 132 k-points): 38 s on 16 vCPUs (AMD EPYC).", "Together these used 1.7 vCPU-hours."]}}